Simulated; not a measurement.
{"series": "Knocking Cu, kicked with any ligands of its own, off bare Cu(111), along the normal, after a modification (18 in the cell, or 27.3 per nm²)", "what_changes": "the modifier, and with it the site", "about": "These values are gathered from the members' own records, and the series may have further members that aren't given here. A pair of members is compared in the methods that have both. The methods disagree on it if two put it in opposite orders, each by more than any stated margin, and it's otherwise too close to tell if one is within that margin. Signs are counted likewise. A percentage is null where the mean size is within the margin. Agreement between methods doesn't show that they're right.", "quantities": [{"quantity": "the least kick that takes it off, in eV", "methods_and_checks": ["Molecular dynamics in r²SCAN in VASP, on few k-points, with each threshold found to within 3%. Where surfaces are compared, each has one site, chosen for its few bonds to the host, and beside a foreign atom if any is. It needn't be the easiest site. A group's atoms all get the same velocity, and the threshold for a recoil of just one of them could be quite different. A sample was searched again in other functionals. Three thresholds in r²SCAN were checked against electron-beam damage. A threshold's largest part is the energy to free an atom, which was checked by 24 elements' cohesive energies, without zero-point or spin–orbit terms. In r²SCAN those are a mean of 0.36 eV (6%) off, and the differences between elements 0.51 eV (25%), of which 94% have the right sign. The three thresholds meet the marks that were set beforehand, but those differences miss theirs, of 20%, so a comparison between elemental solids is rough."], "members": [{"member": "added H: Cu from atom 36, with 13 bonds to Cu and H", "note": "CuH leaves. It probably has to squeeze past another atom. Its own record lists doubts.", "r²SCAN": 5.87}, {"member": "added O: Cu from atom 65, with 8 bonds to Cu and O", "r²SCAN": 7.56}]}, {"quantity": "the frozen removal energy, in eV", "methods_and_checks": ["In VASP, on few k-points. The energy to take the kicked atoms far away with every atom frozen, theirs and the slab's, as single points on the r²SCAN structure. The slab and the free atoms are each neutral, and each the lowest that a few starting spins led to. The other methods start from r²SCAN's electronic states, and only rVV10 has long-range dispersion. Nothing relaxes, so it's more than a desorption energy. It can't be measured."], "members": [{"member": "added H: Cu from atom 36, with 13 bonds to Cu and H", "note": "Its own record lists doubts.", "r²SCAN": 4.82, "r²SCAN+rVV10": 5.07, "PBEsol": 5.09, "RPBE": 3.6}, {"member": "added O: Cu from atom 65, with 8 bonds to Cu and O", "r²SCAN": 5.68, "r²SCAN+rVV10": 5.9, "PBEsol": 5.81, "RPBE": 4.33}], "agreement": {"margin": 0.1, "all methods": {"on_each_member's_sign": {"agree": 2, "disagree": 0}, "on_each_pair's_order": {"agree": 1, "disagree": 0}}, "r²SCAN+rVV10 against r²SCAN": {"on_each_member's_sign": {"agree": 2, "disagree": 0}, "on_each_pair's_order": {"agree": 1, "disagree": 0}, "mean_difference": 0.235, "mean_absolute_difference_as_percent_of_the_mean_size": 4.5, "mean_absolute_difference_in_changes_between_members_as_percent_of_their_mean_size": 3.5}, "PBEsol against r²SCAN": {"on_each_member's_sign": {"agree": 2, "disagree": 0}, "on_each_pair's_order": {"agree": 1, "disagree": 0}, "mean_difference": 0.2, "mean_absolute_difference_as_percent_of_the_mean_size": 3.8, "mean_absolute_difference_in_changes_between_members_as_percent_of_their_mean_size": 16.3}, "RPBE against r²SCAN": {"on_each_member's_sign": {"agree": 2, "disagree": 0}, "on_each_pair's_order": {"agree": 1, "disagree": 0}, "mean_difference": -1.28, "mean_absolute_difference_as_percent_of_the_mean_size": 24.5, "mean_absolute_difference_in_changes_between_members_as_percent_of_their_mean_size": 15.1}}}]}